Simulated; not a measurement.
{"formula": "Ba4Ag2N", "space_group": "P2_1/m", "property": "Bader charges", "method": {"name": "r²SCAN, with Bader's analysis of the density", "program": "our DFT code", "known_error": "In our tests on over 100 crystals, our DFT code's and VASP's mean charges of an element differed by 0.01 e in the median, and by about 0.3 e at most, in perchlorates, where our DFT code's match a calculation with all the electrons."}, "notes": ["A Bader charge is not an oxidation state: in a salt it's usually smaller, and in an alloy it also counts how the atoms share the space.", "Our own script averages the atoms' charges, and gives any maximum of the density on a bond between two like atoms of a non-metal or metalloid to those atoms.", "Electrons between the atoms, as in an electride, count as an atom's unless the density has a maximum there."], "caution": "The crystal's structure or ground state is in some doubt; see the notes after the results.", "values": {"mean_charges_e": {"Ba": 1.11, "Ag": -1.31, "N": -1.81}, "mean_basin_volumes_Å3": {"Ba": 38.0, "Ag": 53.3, "N": 22.7}}, "structure": {"cell": {"a": 7.866, "b": 7.935, "c": 9.445, "beta": 107.34}, "sites": [["Ba", "2e", 0.0727, 0.25, 0.3653], ["Ba", "2e", 0.0906, 0.25, 0.9274], ["Ba", "4f", 0.4717, 0.0124, 0.25], ["Ag", "2e", 0.7173, 0.25, 0.0547], ["Ag", "2e", 0.7518, 0.25, 0.5615], ["N", "2e", 0.2614, 0.25, 0.1949]], "relaxed_in": "r²SCAN", "starting_structure": "a calculated one from the Alexandria database"}, "ground_state": {"method": "r²SCAN", "program": "our DFT code", "energy_above_hull_meV_per_atom": 69, "magnetic_order": "ferromagnetic", "kind_of_order_is_decided_in_this_method": false}, "notes_on_the_results": {"notes": ["The remaining notes are on the crystal's structure and ground state.", "The magnetic order is undecided, since no order with opposed spins was tried. DFT often gives a metal weak moments that the real one lacks, so this one's may not be real."]}, "run_times": {"this_property": ["Our DFT code, r²SCAN single point with Bader charges (14 atoms, 160 k-points, spin-polarised): 2.2 min on 16 vCPUs (Intel Xeon)."]}}